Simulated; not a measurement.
{"formula": "Cu2CrSiS4", "space_group": "I-42m", "property": "magnetocrystalline anisotropy and orbital moments", "method": {"name": "r²SCAN with spin–orbit coupling, in the projected form, by second variation", "program": "dft", "known_error": "Our tests hardly cover such a crystal, and so don't give its error. r²SCAN has no unique form for spins that can tilt. On 60 random magnets with small cells, in the DFT code but with older PAW data and coarser k-meshes, the spin–orbit part in its multicollinear form, which we trust less, differed from the projected form's by a median of 21%, and had the other sign for 6. In the projected form, second variation came within 10% of self-consistent runs for 56 of the 58 of those that had both."}, "notes": ["None of the insulators with first-row d³ or high-spin d⁵ ions that we set against measurement had a measured anisotropy over 0.3 meV per magnetic atom. Where the calculated one was larger, PBE and r²SCAN have differed by as much as a factor of two or three.", "The anisotropy is for 0 K, and includes the dipolar energy. We haven't tested the orbital moments against measurements.", "The remaining notes are on the crystal's structure and ground state.", "r²SCAN can choose the wrong magnetic order, or give one to a crystal that really has none."], "caution": "Some of these results are doubtful; see the notes after them.", "values": {"anisotropy_constant_MJ_per_m3": 0.46, "anisotropy_energy_meV_per_magnetic_atom": 0.42, "easy_axis": "c", "direction_is_clear_of_the_known_error": null, "orbital_moments_μB": {"spins along c": {"Cr": -0.038}, "spins along [110]": {"Cr": -0.013}}}, "structure": {"cell": {"a": 5.429, "c": 9.885}, "sites": [["Cu", "4d", 0, 0.5, 0.25], ["Cr", "2a", 0, 0, 0], ["Si", "2b", 0, 0, 0.5], ["S", "8i", 0.2285, 0.2285, 0.377]], "relaxed_in": "r²SCAN", "starting_structure": "a calculated one from the Alexandria database"}, "ground_state": {"method": "r²SCAN", "program": "dft", "energy_above_hull_meV_per_atom": 63, "magnetic_order": "antiferromagnetic"}, "notes_on_the_results": {"notes": ["In the calculated order, spins are opposed in all of the Cr–Cr pairs at 5.43 Å and in half at 6.26 Å. The real crystal's pattern can be another.", "These values may be far off, even in sign, since it is an insulator whose Cr has 4 of one spin's d orbitals, and none of the other's, over 80% full.", "Spin–orbit coupling is added to the collinear state by second variation. In r²SCAN the spin moments within atomic spheres are Cr ±3.36 μB. Without spin–orbit coupling, and on a rough k-mesh, the gap is about 0.3 eV.", "The easiest direction comes out as c. Spins along [110] cost 0.42 meV per magnetic atom more, and along [1 −1 0], the hardest, 0.43. The barrier between the first two is K = 0.46 MJ/m³. The order has less symmetry than the crystal, and this is for the domain whose spins are reversed by the shortest step along [1 −1 1] and kept by that along [111].", "In meV per magnetic atom, the energy along [110] less that along c is made of +0.41 from spin–orbit coupling in second variation and +0.01 from the dipolar fields between the atoms (without a sample's shape). Half the change in each element's spin–orbit energy is Cu +0.02, Cr +0.40, Si +0.00, S +0.00. That splits what two elements cause together equally between them, and would add up to the first part if second order were exact.", "Orbital moments are means over a site's atoms, projected on orthogonalised (Löwdin) atomic orbitals, in second variation, and positive where parallel to the atom's spin.", "The dipolar part is summed over the spin density of the run without spin–orbit coupling. It leaves out each atom's field on itself, taking an atom to be all the points that lie nearest to it.", "In its projected form, r²SCAN sees the spin density only along the direction that is being tested, so a tilt of the spins away from that direction has no exchange field.", "The finest k-mesh has 512 points, with a smearing of 0.05 eV. The directions are compared by their free energies at that smearing. The PAW data and the cutoff, of 528 eV, are the defaults of the DFT code.", "The remaining notes are on the crystal's structure and ground state.", "Calculated moments can open a gap as narrow as this crystal's in one that is really a metal, as r²SCAN's do in TaSe₂, though a real gap may also be wider."]}, "run_times": {"this_property": ["r²SCAN single point (16 atoms, 64 k-points, spin-polarised): 74 s on 4 vCPUs (Intel Xeon).", "NumPy and SciPy, dipolar sum over the spin density: 25 s on 4 vCPUs (Intel Xeon).", "r²SCAN single point with force-theorem magnetic anisotropy, continued from the converged state, 2 runs (16 atoms, 64 k-points, spin-polarised): 3.1 min and 10 min (512-point k-mesh for the non-self-consistent bands) on 4 vCPUs (Intel Xeon).", "Together these used 61 vCPU-minutes."]}}